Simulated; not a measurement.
{"formula": "Cs2BaTa2O7", "space_group": "I4/mmm", "property": "spin–orbit splittings at the band edges", "method": {"name": "r²SCAN with spin–orbit coupling", "program": "dft", "known_error": "In our tests on 11 semiconductors with no atom heavier than tellurium, r²SCAN's split-off energies were typically 5% under the measured ones (in Carrier and Wei, arXiv:cond-mat/0403409), while its gaps are usually too narrow, and its spin splittings have had only one test against measurement (Sakano et al., arXiv:1205.3005)."}, "notes": ["The bands, and so the gap, were made self-consistent with spin–orbit coupling, with no atom moved.", "The crystal has an inversion, which with time reversal keeps every level twofold, so no band's spins are split.", "Coordinates of k are in the reciprocal axes of the conventional cell.", "The remaining notes are on the crystal's structure and ground state.", "The gap in r²SCAN is typically 20 to 30% too narrow, by our tests."], "structure": {"cell": {"a": 4.05, "c": 24.194}, "sites": [["Cs", "4e", 0, 0, 0.1914], ["Ba", "2a", 0, 0, 0], ["Ta", "4e", 0, 0, 0.4113], ["O", "2b", 0, 0, 0.5], ["O", "4e", 0, 0, 0.3351], ["O", "8g", 0, 0.5, 0.0824]], "relaxed_in": "r²SCAN", "starting_structure": "a calculated one from the Alexandria database"}, "values": {"r²SCAN_gap_without_the_coupling_eV": 2.58, "r²SCAN_gap_with_the_coupling_eV": 2.57, "valence_top_at": "zone-boundary point k = (0.5, 0.5, 0)", "conduction_bottom_at": "Γ", "valence_spin_splitting_meV": 0, "valence_spin_splitting_coefficient_α_eV_Å": 0, "conduction_spin_splitting_meV": 0, "conduction_spin_splitting_coefficient_α_eV_Å": 0}, "ground_state": {"method": "r²SCAN", "program": "dft", "energy_above_hull_meV_per_atom": 0, "magnetic_order": "none"}, "notes_on_the_results": {"notes": ["Without the coupling, neither edge is a threefold level that lies clear of the other bands, so no split-off energy is given."]}, "run_times": {"this_property": ["r²SCAN+SOC single point with band energies (12 atoms, 49 k-points, with a search for the band edges over many further k-points): 9 s on 16 vCPUs (AMD EPYC)."]}}